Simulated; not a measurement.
{"formula": "Pt2Ag2Au3", "space_group": "C2/m", "property": "optical response and colour of a metal", "method": {"name": "r²SCAN", "program": "dft", "known_error": "In our tests on 21 metals, its reflectance near 633 nm missed the measured one by 4 percentage points in the median, but by 19 to 28 in copper, TiN and AuAl₂, and in an earlier test by 38 in VN."}, "notes": ["The spectrum is that of independent particles, without local fields or spin–orbit coupling. The free electrons' damping isn't calculated, but taken as 0.1 eV. The transitions between bands are smeared by 0.1 eV, and their lifetimes, which would smooth peaks and dips, are left out.", "A reflectance is a flat surface's at normal incidence, and the colour is that of its mirror reflection in daylight. They and ε are means over polarisations. The film is free-standing and has that mean ε, and the sunlight is AM1.5G. The sphere is far smaller than the wavelength, and a value for a range is a mean over photon energy.", "r²SCAN puts the filled d bands of Ag and Au too high, so any transitions from them begin too low, in a true metal by some tenths of an eV.", "The lowest plasmon is taken as the first energy at which ε₁ rises through zero with an ε₂ under 2, or under 5 if that zero is sharp. The strongest peak of energy loss can lie far higher. Over 8 eV ε₁ often grazes zero, so the plasmon can be many eV wide, and another zero could have counted. Its energy hasn't been tested against measurement."], "values": {"unscreened_plasma_energy_of_free_electrons_eV": 6.21, "least_unscreened_plasma_energy_over_polarisations_eV": 5.57, "polarisation_of_plasmon_and_onset": "in the direction in which the crystal conducts best", "lowest_plasmon_eV": 22.05, "interband_onset_eV": null, "reflectance_percent": {"450 nm": 54, "550 nm": 59, "633 nm": 63, "650 nm": 63}, "permittivity_at_633_nm": {"ε1": -8.6, "ε2": 17}, "interband_ε2": {"0.5 eV": 62, "0.75 eV": 39, "1 eV": 30, "1.25 eV": 23, "1.5 eV": 20, "2 eV": 16, "3 eV": 10, "5 eV": 5.2}, "plasmonic_quality_−ε1/ε2_at_633_nm": 0.51, "colour_CIELAB": {"L*": 82, "a*": 2, "b*": 5, "C*": 5}, "sunlight_absorbed_by_an_opaque_piece_percent": 32, "daylight_through_a_10_nm_film_percent": 29, "width_of_hyperbolic_range_eV": 0.0, "absorption_of_a_small_sphere_in_water_um2_per_um3": {"400 to 700 nm": 20, "700 to 1350 nm": 4.7}, "mean_interband_ε2_from_800_to_2500_nm": 32}, "structure": {"cell": {"a": 9.634, "b": 2.84, "c": 8.607, "beta": 95.96}, "sites": [["Pt", "4i", 0.287, 0, 0.1349], ["Ag", "4i", 0.423, 0, 0.7132], ["Au", "2a", 0, 0, 0], ["Au", "4i", 0.1421, 0, 0.5822]], "relaxed_in": "r²SCAN", "starting_structure": "a calculated one from the Alexandria database"}, "ground_state": {"method": "r²SCAN", "program": "dft", "energy_above_hull_meV_per_atom": 13, "magnetic_order": "none"}, "notes_on_the_results": {"notes": ["The free electrons' plasma energy is 6.21 eV (7.1 along b, 5.9 at 39° from a and 5.6 at 33° from c). The plasmon is given for light polarised in the direction in which the crystal conducts best. That polarisation's ε₁ first rises through zero at 5.96 eV, but with an ε₂ of 4.4 that is too damped to count as a plasmon. With such a loss a zero counts only if its width is under a fifth of its energy, and this one's width is 5.20 eV. The lowest zero that is sharp, or has little loss, is the plasmon at 22.05 eV.", "For light polarised in the direction in which the crystal conducts best, the ε₂ of the transitions between bands is already over 1 at 0.3 eV, the lowest energy that is looked at, so no onset is given. A clear window, in which it stays under 1 just above the plasmon, is looked for only where the plasmon lies under 5 eV.", "At 633 nm, depending on the polarisation, the reflectance runs from 61 to 67%, a contrast of 6 points.", "The absorption of a small sphere of it in water has no strong, clear peak between 0.5 and 5 eV, but rises to 76 μm² per μm³ by 5 eV. The sphere's plasmon needs ε₁ near −3.5 and a small ε₂.", "From 5.38 eV to 5.95 eV, ε₁ is negative for one polarisation and positive for another. But to count as hyperbolic it has to be larger in size than ε₂ in both, and no such range is 0.05 eV wide. Within that stretch it comes nearest at 5.83 eV, where ε is −0.19 + 4.5i along b and 0.20 + 4.6i at 33° from a."]}, "run_times": {"this_property": ["r²SCAN single point with independent-particle optics (7 atoms, 540 k-points, 115 bands, k·p interpolation between the k-points): 2.4 min on 4 vCPUs (AMD EPYC)."]}}